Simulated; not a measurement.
{"formula": "Ba2YMg2Bi4", "space_group": "C2/m", "property": "plasma frequency and Fermi velocity", "method": {"name": "r²SCAN+rVV10", "program": "The DFT code and BoltzTraP2 26.3.1", "known_error": "In our tests on 28 metals, its plasma frequencies missed the measured ones by 13% in the median and were mostly too high, most of all in the magnets Fe and FeSn, at 1.7 and 2.6 times the measured."}, "notes": ["BoltzTraP2 interpolated the bands from 531 irreducible k-points. The sums over the Fermi surface are at 300 K, without spin–orbit coupling. The plasma frequency is Drude's, unscreened. All electrons are taken to have one mean free path λ, which isn't calculated. Correlations that make electrons heavier are left out."], "caution": "Some of these results are doubtful; see the notes after them.", "structure": {"cell": {"a": 17.036, "b": 4.853, "c": 7.753, "beta": 109.43}, "sites": [["Ba", "4i", 0.1359, 0, 0.5861], ["Y", "2a", 0, 0, 0], ["Mg", "4i", 0.3295, 0, 0.0111], ["Bi", "4i", 0.2028, 0, 0.2026], ["Bi", "4i", 0.5009, 0, 0.731]], "relaxed_in": "r²SCAN+rVV10", "starting_structure": "a calculated one from the Alexandria database"}, "values": {"plasma_frequency_eV": 2.34, "rms_fermi_velocity_1e5_m_per_s": 7.72, "resistivity_times_mean_free_path_1e-16_ohm_m2": 73.4, "lowest_plasma_frequency_eV": 0.44, "highest_plasma_frequency_eV": 3.98, "resistivity_times_mean_free_path_along_best_axis_1e-16_ohm_m2": 25.7, "resistivity_times_mean_free_path_along_worst_axis_1e-16_ohm_m2": null}, "ground_state": {"method": "r²SCAN+rVV10", "program": "dft", "energy_above_hull_meV_per_atom": 14, "magnetic_order": "none"}, "notes_on_the_results": {"notes": ["The plasma frequency is 3.98 eV along c, 0.59 normal to the bc plane and 0.44 along b, with a root mean square of 2.34. On their own k-mesh, these sums have 0.12 states per eV and atom at the Fermi level.", "The resistivity times λ is 25.7 × 10⁻¹⁶ Ω m² along c, 726 normal to the bc plane and 1700 along b, with a harmonic mean of 73.4. A product of over 999 isn't given as a value, since it is only rough, and the k-mesh's noise can make it far too low.", "Its free electrons move almost only along one direction. Such a metal often opens a gap by a Peierls distortion, which needs a larger cell or less symmetry than the relaxation allows.", "The remaining notes are on the crystal's structure and ground state.", "Spin–orbit coupling takes the ground state's density of states at the Fermi level from 0.12 to 0.18 per eV per atom."]}, "run_times": {"this_property": ["r²SCAN+rVV10 single point with band energies, 5 runs (9 atoms, 160 k-points): from 12 s (bands at 80 k-points) to 29 s (bands at 320 k-points) on 16 vCPUs (AMD EPYC), summing to 1.8 min.", "BoltzTraP2, band interpolation and Boltzmann transport, 3 runs (9 atoms, 3 bands): from 2 s (531 irreducible k-points) to 3 s (218 irreducible k-points) on 4 vCPUs (AMD EPYC), summing to 8 s.", "Together these used 29 vCPU-minutes."]}}